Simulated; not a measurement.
{"formula": "Nb4FeC2", "space_group": "Cmcm", "property": "plasma frequency and Fermi velocity", "method": {"name": "r²SCAN", "program": "The DFT code and BoltzTraP2 26.3.1", "known_error": "In our tests on 28 metals, its plasma frequencies missed the measured ones by 13% in the median and were mostly too high, most of all in the magnets Fe and FeSn, at 1.7 and 2.6 times the measured."}, "notes": ["BoltzTraP2 interpolated the bands from 513 irreducible k-points. The sums over the Fermi surface are at 300 K, without spin–orbit coupling. The plasma frequency is Drude's, unscreened. All electrons are taken to have one mean free path λ, which isn't calculated. Correlations that make electrons heavier are left out.", "These are the figures of the magnetic order that is given, and can change much with that order.", "The remaining notes are on the crystal's structure and ground state.", "r²SCAN puts the magnetic metals Cr, Fe and Co too low in energy beside many of their compounds, so one that has been made can seem unstable, most of all where that element is among its competing phases.", "r²SCAN can give a metal moments that are too large, or that the real one lacks, and can choose the wrong order."], "structure": {"cell": {"a": 3.189, "b": 10.608, "c": 11.208}, "sites": [["Nb", "4a", 0, 0, 0], ["Nb", "4c", 0, 0.4282, 0.25], ["Nb", "8f", 0, 0.2681, 0.6094], ["Fe", "4c", 0, 0.1093, 0.25], ["C", "8f", 0, 0.3649, 0.0624]], "relaxed_in": "r²SCAN", "starting_structure": "a calculated one from the Alexandria database"}, "values": {"plasma_frequency_eV": 2.89, "rms_fermi_velocity_1e5_m_per_s": 3.17, "resistivity_times_mean_free_path_1e-16_ohm_m2": 20.6, "lowest_plasma_frequency_eV": 2.53, "highest_plasma_frequency_eV": 3.24, "resistivity_times_mean_free_path_along_best_axis_1e-16_ohm_m2": 16.6, "resistivity_times_mean_free_path_along_worst_axis_1e-16_ohm_m2": 25.1, "spin_polarisation_of_current_percent": 9}, "ground_state": {"method": "r²SCAN", "program": "dft", "energy_above_hull_meV_per_atom": 74, "magnetic_order": "ferromagnetic"}, "notes_on_the_results": {"notes": ["The plasma frequency is 3.24 eV along a, 2.86 along c and 2.53 along b, with a root mean square of 2.89.", "The resistivity times λ is 16.6 × 10⁻¹⁶ Ω m² along a, 21.9 along c and 25.1 along b, with a harmonic mean of 20.6.", "The mean plasma frequency is 2.13 eV for the majority spin and 1.96 eV for the minority spin, which add in squares. In these sums the two spins have 0.27 and 0.16 states per eV and atom, with root-mean-square velocities of 2.96 and 3.49 × 10⁵ m/s. With one relaxation time, the current's spin polarisation is 9%, in favour of the majority spin."]}, "run_times": {"this_property": ["r²SCAN single point with band energies, 5 runs (14 atoms, 576 k-points, spin-polarised): from 45 s (bands at 513 k-points) to 1.7 min (bands at 320 k-points) on 16 vCPUs (Intel Xeon), summing to 5.1 min.", "BoltzTraP2, band interpolation and Boltzmann transport, 3 runs (14 atoms, 19 bands): from 4 s (96 irreducible k-points) to 8 s (513 irreducible k-points) on 4 vCPUs (AMD EPYC), summing to 17 s.", "Together these used 83 vCPU-minutes."]}}